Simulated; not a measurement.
{"formula": "CsRbCl2F8", "space_group": "I-4", "property": "refractive index and optical absorption", "method": {"name": "r²SCAN by independent particles, moved to HSE06's gap, without excitons, local fields, phonons or spin–orbit coupling", "program": "dft", "known_error": "In our tests on 54 crystals with direct gaps over 1.2 eV, it missed the refractive index measured below the gap by 3% on average, while Abbe numbers were about a quarter too high, and absorption near the edge was often only half the measured."}, "notes": ["Local fields, which are strong in a molecule or a molecular ion, would lower the index most along its bonds, and can halve the birefringence.", "The onsets rest on HSE06's gap, which is too narrow in such halides, and leave out excitons, which lower a real edge and so take back part of that error. In our tests on five, that gap lay from 1.5 eV under the measured edge of absorption to 0.3 above it.", "Coordinates of k are in the reciprocal axes of the conventional cell.", "The remaining notes are on the crystal's structure and ground state.", "The gap of a halide in r²SCAN is typically 25 to 35% too narrow, by our tests."], "structure": {"cell": {"a": 6.175, "c": 11.249}, "sites": [["Cs", "2a", 0, 0, 0], ["Rb", "2c", 0, 0.5, 0.25], ["Cl", "2b", 0, 0, 0.5], ["Cl", "2d", 0, 0.5, 0.75], ["F", "8g", 0.0055, 0.294, 0.4942], ["F", "8g", 0.1029, 0.7757, 0.7534]], "relaxed_in": "r²SCAN", "starting_structure": "a calculated one from the Alexandria database"}, "values": {"refractive_index_at_long_wavelengths": 1.65, "electronic_permittivity": 2.72, "refractive_index_at_589_nm": 1.68, "refractive_index_at_589_nm_by_polarisation": {"across c": 1.8, "along c": 1.4}, "birefringence_at_long_wavelengths": 0.373, "birefringence_at_589_nm": 0.405, "abbe_number": 33, "onset_of_direct_absorption_at_1_per_μm_eV": 5.51, "onset_above_band_gap_eV": 0.22, "onset_of_direct_absorption_at_10_per_μm_eV": 5.97, "direct_absorption_at_589_nm_per_μm": 0, "efficiency_of_an_ideal_solar_cell_0.5_μm_thick_by_direct_absorption_percent": 0.0}, "ground_state": {"method": "r²SCAN", "program": "dft", "energy_above_hull_meV_per_atom": 23, "magnetic_order": "none"}, "notes_on_the_results": {"notes": ["Every transition is moved up by 1.50 eV, which makes the least direct gap 5.45 eV, as in HSE06. The band gap in HSE06 is 5.29 eV, and without phonons nothing is absorbed between the two.", "The transition across r²SCAN's least direct gap, at a point near k = (0.47, 0.02, 0.01), is weak: its Kane energy 2|p|²/m is 0.02 eV, as a mean over polarisations (0.02 across c and 0.03 along c). The first transition at that point whose mean Kane energy is 1 eV or more lies 0.87 eV higher.", "The polarisations' onsets lie close together: their spread, from where one reaches 1 per μm to where all do, is 0.02 eV.", "Up to 12 eV, the mean ε₂, smoothed by 0.1 eV, has peaks of 3.7 at 6.3 eV, 8.1 at 6.8 eV and 6.0 at 9.1 eV."]}, "run_times": {"this_property": ["HSE06 single point with band energies (12 atoms, 3×3×3 k-mesh, bands at 6 k-points): 27 s on 16 vCPUs (Intel Xeon).", "r²SCAN single point with independent-particle optics (12 atoms, 75 k-points, 87 bands, k·p interpolation between the k-points): 55 s on 4 vCPUs (Intel Xeon).", "r²SCAN single point with independent-particle optics (12 atoms, 75 k-points, 1 k-point for the optics, 24 empty bands): 22 s on 4 vCPUs (Intel Xeon).", "Together these used 12 vCPU-minutes."]}}